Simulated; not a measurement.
{"material": "amorphous Al₂O₃", "nominal_atomic_percent": {"Al": 40.0, "O": 60.0}, "how_its_cells_were_made": "The learned potential PET-MAD-S 1.6 cooled 6 melts of about 100 atoms (starting temperature 3200 to 3400 K) at 70 to 75 K/ps, with its pressure corrected to DFT's, to 45% of their starting temperature, and then to 300 K in a few ps. VASP, in r²SCAN+rVV10 without spin, then relaxed each glass's atoms and volume at 0 K. Springs kept the hot anions from pairing. So fast a quench leaves more disorder than a real glass has, and the composition may really crystallise or unmix.", "cell": "Number 3 of 6. One cell's values scatter about the glass's.", "atoms_in_the_cell": {"Al": 40, "O": 60}, "structure": {"method": "A learned potential's quench, last relaxed in r²SCAN+rVV10 by our DFT code.", "cubic_cell_side_angstrom": 10.269, "positions_angstrom": {"Al": [[2.24, 1.69, 5.5], [6.49, 8.75, 0.85], [5.06, 4.15, 8.84], [5.88, 7.23, 8.06], [9.54, 4.47, 3.18], [3.38, 6.78, 4.64], [0.02, 5.65, 0.14], [0.28, 1.3, 10.05], [8.17, 5.65, 6.92], [9.11, 3.14, 8.74], [9.22, 8.63, 4.77], [8.0, 1.17, 0.81], [2.98, 4.85, 0.88], [1.42, 9.83, 4.16], [3.79, 4.02, 3.72], [1.95, 3.1, 7.83], [9.62, 8.48, 0.77], [1.77, 10.08, 7.62], [2.45, 7.9, 1.82], [2.82, 0.43, 0.29], [9.14, 1.42, 3.75], [9.25, 0.56, 6.6], [5.21, 1.98, 5.08], [7.34, 2.58, 6.76], [6.78, 10.02, 3.36], [9.67, 7.73, 7.84], [0.53, 6.94, 3.41], [5.35, 1.27, 0.5], [7.83, 6.42, 2.55], [6.26, 7.6, 5.02], [7.58, 5.87, 9.67], [2.59, 7.54, 7.43], [4.12, 10.12, 3.09], [1.42, 2.47, 2.5], [6.04, 4.07, 1.41], [4.42, 1.82, 7.88], [6.29, 4.93, 4.38], [0.92, 5.33, 5.92], [4.02, 7.56, 9.99], [4.46, 9.51, 6.07]], "O": [[5.38, 3.91, 3.0], [8.47, 1.55, 7.85], [0.57, 2.66, 8.75], [5.75, 7.86, 9.81], [8.41, 1.57, 5.36], [8.36, 3.95, 7.23], [9.86, 10.11, 3.9], [7.98, 7.95, 1.33], [6.32, 3.27, 5.43], [0.8, 8.22, 4.71], [5.61, 9.15, 2.32], [4.58, 4.2, 0.31], [5.97, 2.77, 8.12], [5.79, 8.33, 6.72], [9.72, 5.58, 1.82], [9.95, 2.8, 2.89], [7.85, 7.0, 8.18], [6.68, 0.11, 0.22], [0.75, 0.57, 6.32], [3.47, 6.55, 1.03], [5.46, 0.71, 3.95], [3.63, 2.69, 4.84], [5.18, 0.9, 6.52], [4.17, 1.09, 9.47], [2.57, 3.88, 2.41], [7.88, 4.69, 3.5], [4.35, 5.34, 4.72], [2.35, 6.74, 3.24], [6.32, 6.63, 3.49], [1.07, 8.32, 7.84], [1.54, 1.57, 1.04], [0.43, 5.26, 4.25], [6.14, 5.48, 8.64], [2.34, 6.44, 6.09], [0.67, 7.89, 1.78], [6.55, 2.5, 0.84], [1.57, 4.97, 10.17], [9.07, 9.02, 6.62], [4.04, 0.94, 1.65], [9.84, 7.3, 9.71], [7.02, 5.51, 1.04], [6.87, 6.03, 5.82], [2.55, 9.38, 2.8], [1.49, 1.48, 3.91], [9.44, 10.19, 0.42], [3.11, 0.07, 5.0], [3.91, 6.87, 8.39], [3.27, 9.17, 7.31], [9.87, 6.19, 6.81], [1.51, 0.25, 9.29], [3.11, 8.9, 0.36], [3.58, 3.6, 8.18], [2.72, 1.53, 7.25], [9.08, 2.33, 0.09], [1.39, 3.68, 6.29], [4.47, 8.18, 4.73], [9.03, 7.22, 3.69], [7.38, 8.97, 4.58], [7.88, 0.9, 2.59], [8.99, 4.83, 9.49]]}}, "density": {"method": "The volume that VASP's r²SCAN+rVV10 gave after the learned potential's quench.", "known_error": "It was 4% from the measured density (root mean square) in 45 oxide glasses and dense films.", "g_per_cm3": 3.13}, "thermal_conductivity": {"method": "Calculated by the harmonic theory of Allen and Feldman, in r²SCAN+rVV10 without spin, by our plane-wave PAW DFT code. That relaxed the cell's atoms again at its volume, to 0.003 eV/Å, and found its force constants by perturbation theory, at 500 eV and Γ. They were interpolated to 4×4×4 wavevectors, with the long-ranged forces of the Born charges. A mode's diffusivity sums its couplings to the others by the heat flux, and we gave that sum's delta function a Gaussian's standard deviation of 1.6 meV, which is four spacings of the lower half of the modes. The modes have Bose–Einstein statistics, and the structure is frozen at every temperature. Anharmonicity, the long free paths of sound waves, any electrons' heat and a film's interfaces are left out.", "known_error": "It usually reads low, and it failed its check on films. For about 55 bulk oxide glasses at room temperature, it gave a median 0.8 of the measured value, and 0.65 to 1.1 for eight in ten. About a quarter of those were measured as diffusivities, which we multiplied by our own heat capacities. For 19 oxide and nitride films the median was 0.8 too, but that range was 0.5 to 1.6, and it predicted the changes between one laboratory's films no better than assuming none. In–Zn and In–Ga–Zn oxides read 0.45 to 0.75, and no oxide of Hf or Zr could be checked. Other temperatures are nearly unchecked, and the cold values can be much lower still, as Si₃N₄'s was at 100 K.", "cautions": ["Some of these results are doubtful; see the notes after them."], "at_300_k_w_per_m_k": 1.53, "along_x_y_and_z_at_300_k_w_per_m_k": [1.74, 1.41, 1.44], "by_temperature_w_per_m_k": {"100 K": 0.558, "150 K": 0.904, "200 K": 1.18, "250 K": 1.38, "300 K": 1.53, "400 K": 1.72, "500 K": 1.83, "600 K": 1.9}, "notes_on_the_results": {"cautions": ["In this cell, halving or doubling the Gaussian changes the value at 100 K by 11%."]}}, "dielectric_response": {"method": "Perturbation theory in r²SCAN+rVV10 by our DFT code, on a shifted 2×2×2 mesh, with the ions' part from the harmonic modes at Γ. One soft mode can dominate that part in a cell.", "known_error": "These weren't themselves checked against measurements. In 356 oxide cells both constants were a median 2% above those of a method in VASP, whose static constant erred by about 25% against measured oxides. That one was 1.6 to 1.8 times too high for five of nine films with much La or Zr, and only 0.4 to 0.6 of the four highest measured constants, those of Nb₂O₅, SrTa₂O₆, LaLuO₃ and a bismuth borate.", "electronic_dielectric_constant": 2.79, "static_dielectric_constant": 8.12, "mean_born_charges_e": {"Al": 2.74, "O": -1.83}}, "run_times": ["r²SCAN+rVV10 relaxation, perturbation theory with a field and Allen–Feldman sums in our DFT code (100 atoms): 321 s on 16 vCPUs (AMD EPYC)."]}